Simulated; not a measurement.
{"formula": "InSbSe4", "space_group": "P2/m", "property": "relaxed structure and formation energy", "method": {"name": "r²SCAN+rVV10", "program": "dft", "known_error": "On layered crystals in our tests, it missed measured formation enthalpies by 0.08 eV per atom and volumes by 1.9% on average. Its competing phases and elements may have used one too. Put on one zero, their energies agreed within 0.13 meV per atom in nine of ten, but about one magnetic run in fifty ended in another state."}, "notes": ["A learned potential took the relaxation's first steps, and DFT finished it. No distortion of lower symmetry was looked for, except any that an order of spins or orbitals brings, so the crystal may be unstable against one.", "The values with spin–orbit coupling rest on a further run, with no atom moved. All the others leave it out.", "The hull is built from a list of measured and predicted phases of these elements, in the same method. Most of those were relaxed by a learned potential and then loosely by DFT, which in a few left the potential's cell as it was.", "The states at the Fermi level are averaged over about 0.1 eV.", "A label such as Se1 counts that element's sites, in the structure's order.", "The formation energy is relative to fcc In, rhombohedral Sb and trigonal Se.", "Our list of phases has no other structure of this formula, so none was compared."], "structure": {"cell": {"a": 6.118, "b": 3.83, "c": 6.658, "beta": 90.67}, "sites": [["In", "1a", 0, 0, 0], ["Sb", "1f", 0, 0.5, 0.5], ["Se", "2m", 0.2609, 0, 0.6635], ["Se", "2n", 0.2572, 0.5, 0.1775]], "relaxed_in": "r²SCAN+rVV10", "before_relaxation": {"source": "a calculated one from the Alexandria database", "space_group": "P2/m", "cell": {"a": 6.58, "b": 3.846, "c": 6.758, "beta": 91.13}, "sites": [["In", "1a", 0, 0, 0], ["Sb", "1f", 0, 0.5, 0.5], ["Se", "2m", 0.2475, 0, 0.6646], ["Se", "2n", 0.2421, 0.5, 0.1804]]}}, "values": {"formation_energy_eV_per_atom": -0.343, "energy_above_hull_meV_per_atom": 67, "cohesive_energy_eV_per_atom": 3.05, "band_gap_eV": 0.0, "states_at_fermi_level_per_eV_per_atom": 0.1, "unenhanced_sommerfeld_coefficient_mJ_per_K2_per_mol_of_atoms": 0.25, "density_g_per_cm3": 5.88, "volume_Å3_per_atom": 26.0, "magnetic_order": "none", "formation_energy_with_spin_orbit_eV_per_atom": -0.34, "band_gap_with_spin_orbit_eV": 0.0, "states_at_fermi_level_with_spin_orbit_per_eV_per_atom": 0.11, "dimensions_of_bonding": 2, "is_polar": false, "nearest_neighbours_Å": {"Sb–Se": 2.68, "In–Se": 2.74}, "neighbours": {"In": "6 Se (4 at 2.74 and 2 at 2.77 Å) [InSe₆ octahedron]", "Sb": "6 Se (2 at 2.68 and 4 at 2.71 Å) [SbSe₆ octahedron]", "Se1": "2 Sb at 2.71 Å and 1 In at 2.77 Å", "Se2": "1 Sb at 2.68 Å and 2 In at 2.74 Å"}, "shortest_distances_of_other_pairs_Å": {"In–In": 3.83, "Sb–Sb": 3.83, "In–Sb": 3.84}, "lowest_mixture_of_other_formulas": [{"formula": "InSbSe3", "space_group": "Pnma", "share_of_atoms": 0.833, "formation_energy_eV_per_atom": -0.492, "structure_is_from": "the Materials Project"}, {"formula": "Se", "share_of_atoms": 0.167}], "energy_above_that_mixture_meV_per_atom": 67}, "notes_on_the_results": {"notes": ["Through its 6 Se, In shares edges with 2 In and 4 Sb. Through its 6 Se, Sb shares edges with 4 In and 2 Sb.", "The strongest bonds, judged by their lengths, form layers, and the shortest contact between those is Se–Se at 3.66 Å.", "No moments survive from a start with parallel spins.", "It has no gap, as the valence and conduction bands overlap, by at least 0.24 eV.", "With spin–orbit coupling it has no gap, as the valence and conduction bands overlap by at least 0.23 eV. Without it there is none, as they overlap by at least 0.24 eV. The two overlaps come from different k-points, so a change in them needn't all be the coupling's."]}, "run_times": {"relaxation_and_ground_state": ["The learned potential PET-MAD, first guess at the structure, which DFT may not use (6 atoms): 12 s on 4 vCPUs (AMD EPYC).", "r²SCAN+rVV10 single point, 2 runs (6 atoms): 7 s (216 k-points, light settings) and 19 s (60 k-points, spin-polarised) on 4 vCPUs (AMD EPYC).", "r²SCAN+rVV10 single point (6 atoms, 216 k-points, spin-polarised, light settings): 8 s on 16 vCPUs (Intel Xeon).", "r²SCAN+rVV10 relaxation (6 atoms, 224 k-points, 9 steps): 46 s on 4 vCPUs (Intel Xeon 6975P-C).", "r²SCAN+rVV10 relaxation (6 atoms, 560 k-points, 4 steps): 17 s on 16 vCPUs (Intel Xeon).", "r²SCAN+rVV10 single point with band energies, 3 runs (6 atoms, 294 k-points): from 11 s (bands at 25 k-points) to 40 s (bands at 1,289 k-points) on 4 vCPUs, summing to 64 s.", "r²SCAN+rVV10 single point with density of states (6 atoms, 128 k-points, 1,024-point k-mesh for the density of states): 12 s on 4 vCPUs (Intel Xeon Platinum 8488C).", "r²SCAN+rVV10+SOC single point with density of states (6 atoms, 128 k-points, 1,024-point k-mesh for the density of states): 3 s on one H100 GPU.", "r²SCAN+rVV10+SOC single point with band energies (6 atoms, 128 k-points, bands at 14 k-points): 16 s on 4 vCPUs (Intel Xeon 6975P-C).", "Together these used 18 vCPU-minutes and 3 s of an H100."]}}